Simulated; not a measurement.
{"property": "formation energy and charge levels of a defect in a 2D semiconductor or insulator", "host": "monolayer MoTe₂ (2H)", "formula": "MoTe2", "defect": "vanadium (V) on a site of Mo beside F on a site of Te", "symbol": "V_Mo–F_Te", "series": ["Atoms on a site of Mo, beside F on a site of Te, in monolayer MoTe₂, with what is put in changing", "Monolayers with V on the site of a cation beside F on the site of an anion, with the host changing"], "method": "Plane-wave PAW DFT in our DFT code, on a free-standing monolayer that repeats only in its plane, with no symmetry and no vibrations. r²SCAN+rVV10 made 103 rough relaxations in a cell of 36 sites at one k-point, from different sites, remade bonds, random moves and net spins, and from the lowest neutral shapes among 120 relaxations in a learned potential. The search had no starts from the learned potential PET-MAD. In 3,051 other cases its starts gave a neutral form over 0.1 eV (4% of a typical gap) below the other first starts' in 1.0%, and such a form of another defect in 2.4%. That test covered only neutral states. r²SCAN+rVV10 relaxed the lowest few at each charge in the main cell of 108 sites at Γ, and HSE06, which has no dispersion here, relaxed the lowest few of those, and each charge's shape at the next. r²SCAN+rVV10 also tried HSE06's lowest. rev-vdW-DF2 relaxed only r²SCAN+rVV10's lowest, or failing that HSE06's. Each of these three functionals has its own lattice, which is held. Forces were brought under 0.025 eV/Å. The charges from −2 to +2 were tried. The screened hybrid is a single point on HSE06's structure. It is r²SCAN with a share of exact exchange that follows the sheet's calculated screening, from 5% at short range to 100% at long range. Spin–orbit coupling is only in the values that name it, which are single points with any moment along the normal. Each listed charge's lowest state in the main cell was tested by our DFT code's search for lower electronic states. A charged cell is corrected to a lone defect by our own form of the dielectric-slab correction (after Komsa and others, Phys. Rev. X 4, 031044), with r²SCAN+rVV10's static polarisabilities and the far atoms' potentials.", "lab_check_and_known_error": "This kind missed its lab check for levels, sites and ionisation energies, and passed it for the type of doping. The levels were measured by tunnelling in Mo and W dichalcogenides on substrates, while these sheets are free, and are themselves uncertain by 0.1 to 0.35 eV. With spin–orbit shifts added, HSE06's one-electron levels missed 21 measured depths by 0.30 eV on average (14% of the gap, against a mark of 10%), mostly by being shallower, and ordered 87% of clearly different pairs rightly. Its charge transition levels missed 12 by 0.29 eV (15%), the screened hybrid's by 0.27 (14%), and both ordered only 55% rightly. HSE06 had the measured type of doping in 24 of 26 cases, and the site, shape or spin in 10 of 14, some of them measured on thicker crystals, and two hosts' ionisation energies missed by 3% on average. Before doubtful measurements were set aside those were 25 of 29, 10 of 15 and, for three hosts, 6%. No formation energy was checked against a measurement. In r²SCAN+rVV10, and mostly in Mo and W dichalcogenides, a cell about twice as large moved formation energies and levels by 0.02 eV on average (under 1% of the mean energy or gap), though a shallow carrier's can move by 0.2. In that functional VASP repeated 49 formation energies to 0.02 eV on average (0.7% of their mean size), and 99 levels to under 0.01 eV (0.3% of the gap). In 59 cases from across this kind, a search with three times the starts found an HSE06 state that was over 0.1 eV lower (4% of a typical gap) at 10 of 195 charges, by up to 0.85 eV, though at none in a Mo or W dichalcogenide.", "definitions": "A defect counts as named while its guests stay near their sites and no other atom leaves its own by most of a bond. Other defects of the same atoms, such as swaps, weren't searched in full. Charge transition levels are thermodynamic, between the lowest shapes and spins found at each charge, and include the weakly screened energy of charging a sheet in vacuum. Of the band gaps, only the screened hybrid's and G₀W₀'s have that energy too, so a level just beyond another method's edge (a negative depth) can be inside a free sheet's gap. The screened hybrid's depths can be a few tenths of an eV too large, as its gap is mostly wider than G₀W₀'s and lacks spin–orbit coupling. A substrate or a dielectric would narrow the gap, and make donors and acceptors shallower. A carrier spreads over the cell if its mean weight on the outer half of the atoms is over 60% of that on all. A charge that is only such a carrier isn't counted, and a method that doesn't hold a charge has no value for its levels. A defect that is positive at mid-gap acts as a donor, and one that is negative as an acceptor, while a neutral one may still be a deep trap. There two charges are given where a level lies within 0.1 eV, and a neutral defect's spread carrier counts as given up. The screening length is 2π times the in-plane polarisability. One-electron levels are Kohn–Sham eigenvalues above that method's valence band, aligned by the far atoms with no charge correction. They're among the ten bands on either side of the last filled one, less those that spread over the cell. Without spin or spin–orbit coupling each holds two electrons. HSE06's solid reservoirs have r²SCAN+rVV10's cells, which are scaled to its own minimum unless they hold layers, chains or molecules. In a limit that is rich in one of the host's elements, the monolayer sets the other's, and no further compound is considered. A method in which the monolayer is unstable against its elements has no such limits. Heights count from the bent sheet, and nearest atoms are in Å from the defect's middle, with z along the normal. Moments are Hirshfeld's. A small v is a vacancy.", "notes": ["HSE06 suits metals poorly, so its formation energies that rest on metallic vanadium are less sure, though the levels don't rest on that. In HSE06, r²SCAN+rVV10 and rev-vdW-DF2 that metal has a cohesion of about 3.5, 4.9 and 5.6 eV an atom.", "V_Mo–F_Te(+1) has opposed moments in HSE06, which favours them, so it may be a broken-symmetry stand-in for the true spin state. Its largest moment is 1.8 μB there, and 1.2 in r²SCAN+rVV10.", "V_Mo–F_Te(0) has opposed moments in HSE06, which favours them, so it may be a broken-symmetry stand-in for the true spin state. Its largest moment is 1.7 μB there, and 1.1 in r²SCAN+rVV10.", "V_Mo–F_Te(0) ended with other moments in rev-vdW-DF2 than it started with.", "V_Mo–F_Te(-1) is counted, in r²SCAN+rVV10 and the runs that start from it, with another shape. There: One V lies 0.20 Å along the normal and 0.15 Å sideways from a site of Mo, with 5 Te at 2.64 (×2) and 2.69 (×3) Å and 6 Mo at 3.45 (×2), 3.55 (×2) and 3.63 (×2) Å. One F lies 0.65 Å inwards and 0.29 Å sideways from a site of Te, with 2 Mo at 2.16 Å. The two sites are 2.71 Å apart. The V and the F are 2.82 Å apart.", "V_Mo–F_Te(-1) has opposed moments in HSE06, which favours them, so it may be a broken-symmetry stand-in for the true spin state. Its largest moment is 1.8 μB there, and 1.6 in r²SCAN+rVV10.", "V_Mo–F_Te(-2) has another spin within 0.05 eV in HSE06, so its spin is undecided.", "V_Mo–F_Te(-2) has opposed moments in HSE06, which favours them, so it may be a broken-symmetry stand-in for the true spin state. Its largest moment is 1.9 μB there, and 1.6 in r²SCAN+rVV10.", "At the charge +2, HSE06 didn't hold a further hole at the defect."], "host_values": {"lattice_constants_Å": {"HSE06": [3.512], "r²SCAN+rVV10": [3.54], "rev-vdW-DF2": [3.538]}, "bonds_in_HSE06_Å": {"Mo–Te": [2.7]}, "band_gap_eV": {"HSE06": 1.57, "screened hybrid": 1.9, "r²SCAN+rVV10": 1.17, "rev-vdW-DF2": 1.11, "r²SCAN+rVV10 with spin–orbit coupling": 1.04, "G₀W₀ from r²SCAN, on HSE06's structure": 1.67}, "valence_band_from_the_vacuum_eV": {"HSE06": -5.22, "screened hybrid": -5.4, "r²SCAN+rVV10": -5.08, "rev-vdW-DF2": -5.08, "r²SCAN+rVV10 with spin–orbit coupling": -4.95}, "static_screening_length_in_r²SCAN+rVV10_Å": 67.6, "carriers_trapped_by_the_perfect_sheet": {"about": "In the same cells and methods, the sheet with no defect was searched for a pair of holes or of electrons that traps itself, from joined atoms and broken bonds, and in HSE06 for a single carrier, from a few distortions. A positive depth means that they are lower trapped than in the band, and a negative one that the state is metastable. No barrier to trapping was calculated, and none of this was checked against a measurement.", "states": [{"carriers": "an electron", "structure_in_HSE06": "No bond is made or broken. The largest moment is 0.78 μB, on Mo.", "transition": "(0/-1)", "below_the_conduction_band_eV": {"HSE06": -0.06, "screened hybrid": 0.02}}, {"carriers": "two electrons", "structure_in_HSE06": "No bond is made or broken. The largest moment is 0.80 μB, on Mo.", "transition": "(0/-2)", "below_the_conduction_band_eV": {"HSE06": -0.33, "screened hybrid": -0.24}}]}, "formation_energy_eV_per_formula_unit": {"HSE06": -1.0, "r²SCAN+rVV10": -0.66, "rev-vdW-DF2": -0.53}}, "formation_energy_when_neutral_eV": {"from non-magnetic bcc V, F₂ gas, bcc Mo and solid Te (P3_121)": {"HSE06": -2.15, "r²SCAN+rVV10": -2.33, "rev-vdW-DF2": -2.11}, "on the two limits": "They are lower bounds, since a guest's own compounds with the host's elements may form first, which can raise them by several eV.", "Mo-rich, with V from non-magnetic bcc V and F from F₂ gas": {"HSE06": -2.65, "r²SCAN+rVV10": -2.66, "rev-vdW-DF2": -2.38}, "Te-rich, with V from non-magnetic bcc V and F from F₂ gas": {"HSE06": -3.15, "r²SCAN+rVV10": -2.99, "rev-vdW-DF2": -2.64}}, "energy_to_part_it_into_its_two_neutral_defects_eV": {"HSE06": 1.27, "r²SCAN+rVV10": 1.11, "rev-vdW-DF2": 1.16}, "charge_with_the_Fermi_level_at_mid_gap": {"HSE06": "0", "screened hybrid": "0", "r²SCAN+rVV10": "0", "rev-vdW-DF2": "0"}, "charges_stable_within_the_gap": {"HSE06": [0, -1], "screened hybrid": [1, 0, -1]}, "charge_transition_levels": [{"transition": "(+1/0)", "from_the_vacuum_eV": {"HSE06": -5.26, "screened hybrid": -5.24, "r²SCAN+rVV10": -5.25}, "above_the_valence_band_eV": {"HSE06": -0.05, "screened hybrid": 0.16, "r²SCAN+rVV10": -0.17}, "below_the_conduction_band_eV": {"HSE06": 1.62, "screened hybrid": 1.74, "r²SCAN+rVV10": 1.34}}, {"transition": "(0/-1)", "caution": "Some of these results are doubtful; see the notes after them.", "from_the_vacuum_eV": {"HSE06": -4.07, "screened hybrid": -3.92, "r²SCAN+rVV10": -3.95, "rev-vdW-DF2": -3.8, "r²SCAN+rVV10 with spin–orbit coupling": -3.94}, "above_the_valence_band_eV": {"HSE06": 1.15, "screened hybrid": 1.47, "r²SCAN+rVV10": 1.12, "rev-vdW-DF2": 1.28, "r²SCAN+rVV10 with spin–orbit coupling": 1.01}, "below_the_conduction_band_eV": {"HSE06": 0.42, "screened hybrid": 0.43, "r²SCAN+rVV10": 0.05, "rev-vdW-DF2": -0.17, "r²SCAN+rVV10 with spin–orbit coupling": 0.03}, "notes_on_the_results": {"caution": ["At the charge -1, r²SCAN+rVV10 has another shape or spin than HSE06, and rev-vdW-DF2 starts from that."]}}, {"transition": "(-1/-2)", "from_the_vacuum_eV": {"HSE06": -3.34, "screened hybrid": -3.25, "r²SCAN+rVV10": -3.29, "r²SCAN+rVV10 with spin–orbit coupling": -3.28}, "above_the_valence_band_eV": {"HSE06": 1.88, "screened hybrid": 2.15, "r²SCAN+rVV10": 1.79, "r²SCAN+rVV10 with spin–orbit coupling": 1.67}, "below_the_conduction_band_eV": {"HSE06": -0.31, "screened hybrid": -0.24, "r²SCAN+rVV10": -0.61, "r²SCAN+rVV10 with spin–orbit coupling": -0.63}, "notes_on_the_results": {"caution": ["In HSE06 and the screened hybrid the perfect sheet's own level for trapped electrons is deeper than this one or within 0.2 eV of it, so in this step the defect holds them little better, if at all. At the charge -1, r²SCAN+rVV10 has another shape or spin than HSE06, and rev-vdW-DF2 starts from that."]}}], "agreement_of_the_methods": "HSE06, r²SCAN+rVV10 and rev-vdW-DF2 agree on the sign of the formation energy from the elements, and span 0.22 eV, or 9% of the largest. HSE06, screened hybrid, r²SCAN+rVV10 and rev-vdW-DF2 agree on its charge at mid-gap. From the vacuum, the 3 functionals' (+1/0) levels span 0.02 eV, or 1% of HSE06's gap. From the vacuum, the 4 functionals' (0/-1) levels span 0.27 eV, or 17% of HSE06's gap. From the vacuum, the 3 functionals' (-1/-2) levels span 0.09 eV, or 6% of HSE06's gap.", "states": [{"charge": 1, "method": "HSE06", "net_spin_μB": 1, "structure": "One V lies 0.15 Å sideways from a site of Mo, with 1 F at 2.13 Å, 5 Te at 2.72 Å and 4 Mo at 3.33 (×2) and 3.54 (×2) Å. One F lies 0.78 Å inwards from a site of Te, with 1 V at 2.13 Å and 2 Mo at 2.23 Å. The two sites are 2.70 Å apart. The V and the F are 2.13 Å apart.", "largest_moments_μB": ["V 1.77", "Mo -0.51", "Mo -0.51", "Mo 0.34", "Mo 0.34", "Mo -0.13", "Mo -0.13"], "Bader_charges_e": ["V +1.19", "F -0.78"], "one_electron_levels_in_the_gap_eV": {"HSE06": ["0.95: up, empty, 56% on Mo, 24% on Te, 20% on V", "1.22: up, empty, 56% on Mo, 32% on Te, 12% on V", "0.59: down, empty, 65% on Mo, 28% on Te, 7% on V", "1.41: down, empty, 81% on Mo, 17% on Te"]}, "charge_correction_eV": 0.62, "nearest_atoms": ["V 0.00 -0.93 -0.09", "F 0.00 0.93 0.94", "Mo 1.68 1.95 -0.13", "Mo -1.68 1.95 -0.13", "Te 1.73 -2.03 1.70", "Te -1.73 -2.03 1.70", "Te 1.76 -2.09 -1.80", "Te -1.77 -2.09 -1.80", "Te 0.00 0.95 -2.05", "Te 3.42 0.97 1.72", "Te -3.42 0.97 1.72", "Te -1.72 3.91 1.73", "Te 1.72 3.91 1.73", "Mo 3.53 -1.05 -0.05", "Mo -3.54 -1.06 -0.05", "Mo 1.79 -4.15 -0.02", "Mo -1.80 -4.15 -0.02", "Mo 0.00 4.94 -0.07"], "next_states_found": [{"higher_by_eV": {"HSE06": 1.34}, "net_spin_μB": 1, "structure": "One V lies 0.08 Å from the sheet's middle plane, in a hollow, with 2 Mo at 2.61 Å and 6 Te at 2.66 (×4), 2.90 and 2.96 Å. One F lies 0.63 Å inwards and 0.47 Å sideways from a site of Te, with 2 Mo at 2.13 Å. A site of Mo is empty, and around it Te–Te is 3.58 (×2), 3.62 (×2), 3.67 and 3.86 Å, against 3.51 and 3.57 Å in the perfect sheet. The two sites are 2.71 Å apart. The V and the F are 4.23 Å apart. Its moments are opposed (a broken-symmetry state), so this isn't a true gap between multiplets."}]}, {"charge": 0, "method": "HSE06", "net_spin_μB": 0, "structure": "One V lies 0.06 Å along the normal and 0.14 Å sideways from a site of Mo, with 1 F at 2.15 Å, 5 Te at 2.71 Å and 6 Mo at 3.34 (×2), 3.51 (×2) and 3.65 (×2) Å. One F lies 0.78 Å inwards from a site of Te, with 1 V at 2.15 Å and 2 Mo at 2.23 Å. The two sites are 2.71 Å apart. The V and the F are 2.15 Å apart.", "largest_moments_μB": ["V 1.73", "Mo -0.51", "Mo -0.51", "Mo -0.32", "Mo -0.32", "Te -0.12", "Te -0.12"], "Bader_charges_e": ["V +1.18", "F -0.78"], "one_electron_levels_in_the_gap_eV": {"HSE06": ["1.27: up, empty, 63% on Mo, 23% on Te, 14% on V", "1.49: up, empty, 47% on Mo, 36% on Te, 16% on V"], "r²SCAN+rVV10 with spin–orbit coupling": ["0.87: empty"]}, "nearest_atoms": ["V 0.00 -0.94 -0.12", "F 0.00 0.94 0.93", "Mo 1.67 1.96 -0.13", "Mo -1.67 1.96 -0.13", "Te 1.70 -2.02 1.70", "Te -1.70 -2.02 1.70", "Te 1.74 -2.10 -1.82", "Te -1.74 -2.10 -1.82", "Te 0.00 0.97 -2.05", "Te 3.41 0.96 1.71", "Te -3.41 0.96 1.71", "Te -1.72 3.92 1.73", "Te 1.72 3.92 1.73", "Mo 3.51 -1.06 -0.06", "Mo -3.51 -1.06 -0.06", "Mo -1.76 -4.14 -0.02", "Mo 1.76 -4.14 -0.02", "Mo 0.00 4.96 -0.06"], "next_states_found": [{"higher_by_eV": {"HSE06": 0.33}, "net_spin_μB": 2, "structure": "One V lies 0.32 Å sideways from a site of Mo, with 1 F at 2.08 Å, 5 Te at 2.66, 2.73 (×2) and 2.75 (×2) Å and 4 Mo at 3.20 (×2) and 3.53 (×2) Å. One F lies 0.73 Å inwards and 0.07 Å sideways from a site of Te, with 1 V at 2.08 Å and 2 Mo at 2.23 Å. The two sites are 2.70 Å apart. The V and the F are 2.09 Å apart."}]}, {"charge": -1, "method": "HSE06", "net_spin_μB": 1, "structure": "One V lies 0.05 Å along the normal and 0.27 Å sideways from a site of Mo, with 1 F at 2.11 Å, 5 Te at 2.68, 2.72 (×3) and 2.74 Å and 4 Mo at 3.26 (×2), 3.52 and 3.54 Å. One F lies 0.76 Å inwards and 0.06 Å sideways from a site of Te, with 1 V at 2.11 Å and 2 Mo at 2.23 Å. The two sites are 2.71 Å apart. The V and the F are 2.11 Å apart.", "largest_moments_μB": ["V 1.78", "Mo 0.75", "Mo -0.70", "Mo -0.42", "Mo -0.40", "Mo 0.20", "Mo -0.12"], "Bader_charges_e": ["V +1.21", "F -0.78"], "one_electron_levels_in_the_gap_eV": {"HSE06": ["0.42: up, filled, 60% on Mo, 29% on Te, 11% on V", "0.24: down, filled, 63% on Mo, 33% on Te"], "r²SCAN+rVV10 with spin–orbit coupling": ["0.00: filled", "0.13: filled", "0.27: filled"]}, "charge_correction_eV": 0.65, "nearest_atoms": ["V 0.01 -0.91 -0.12", "F -0.01 0.91 0.95", "Mo -1.67 1.88 -0.14", "Mo 1.67 1.90 -0.14", "Te -1.68 -2.14 1.65", "Te 1.68 -2.11 1.67", "Te -1.71 -2.21 -1.78", "Te 0.00 0.93 -2.08", "Te 1.71 -2.20 -1.80", "Te -3.40 0.87 1.71", "Te 3.40 0.88 1.71", "Te -1.72 3.83 1.72", "Te 1.71 3.84 1.73", "Mo -3.52 -1.15 -0.06", "Mo 3.52 -1.14 -0.06", "Mo 1.82 -4.29 -0.02", "Mo -1.87 -4.31 -0.02", "Mo -0.01 4.88 -0.07"], "next_states_found": [{"higher_by_eV": {"HSE06": 0.06}, "net_spin_μB": 1, "structure": "One V lies 0.19 Å along the normal and 0.17 Å sideways from a site of Mo, with 5 Te at 2.64 (×2) and 2.68 (×3) Å and 6 Mo at 3.41 (×2), 3.53 (×2) and 3.63 (×2) Å. One F lies 0.66 Å inwards and 0.28 Å sideways from a site of Te, with 2 Mo at 2.16 Å. The two sites are 2.71 Å apart. The V and the F are 2.82 Å apart. Its moments are opposed (a broken-symmetry state), so this isn't a true gap between multiplets."}, {"higher_by_eV": {"HSE06": 0.13}, "net_spin_μB": 3, "structure": "One V lies 0.29 Å sideways from a site of Mo, with 1 F at 2.10 Å, 5 Te at 2.69 and 2.75 (×4) Å and 4 Mo at 3.25 (×2) and 3.54 (×2) Å. One F lies 0.76 Å inwards and 0.07 Å sideways from a site of Te, with 1 V at 2.10 Å and 2 Mo at 2.23 Å. The two sites are 2.71 Å apart. The V and the F are 2.09 Å apart. Its moments are opposed (a broken-symmetry state), so this isn't a true gap between multiplets."}]}, {"charge": -2, "method": "HSE06", "net_spin_μB": 2, "structure": "One V lies 0.28 Å sideways from a site of Mo, with 1 F at 2.04 Å, 5 Te at 2.68, 2.71 (×2), 2.74 and 2.76 Å and 4 Mo at 3.22, 3.49 (×2) and 3.62 Å. One F lies 0.62 Å inwards and 0.33 Å sideways from a site of Te, with 1 V at 2.04 Å and 1 Mo at 2.15 Å. From it, that site's other neighbours are 1 Mo at 2.84 Å. The two sites are 2.71 Å apart. The V and the F are 2.03 Å apart.", "largest_moments_μB": ["V 1.85", "Mo 1.06", "Mo 0.77", "Mo -0.72", "Mo -0.45", "Mo -0.43", "Mo 0.21"], "Bader_charges_e": ["V +1.24", "F -0.79"], "one_electron_levels_in_the_gap_eV": {"HSE06": ["0.09: up, filled, 69% on Mo, 25% on Te, 5% on V", "0.23: up, filled, 60% on Mo, 29% on Te, 6% on V", "0.47: up, filled, 56% on Mo, 30% on Te, 13% on V", "0.07: down, filled, 69% on Mo, 27% on Te", "0.22: down, filled, 68% on Mo, 29% on Te", "0.35: down, filled, 60% on Mo, 34% on Te, 5% on V"], "r²SCAN+rVV10 with spin–orbit coupling": ["0.19: filled", "0.28: filled", "0.33: filled", "0.64: filled"]}, "charge_correction_eV": 2.61, "nearest_atoms": ["V -0.12 -0.83 -0.05", "F 0.12 0.83 1.10", "Mo 1.53 1.94 -0.09", "Te -1.88 -2.04 1.67", "Te 1.54 -2.07 1.71", "Te -1.88 -2.12 -1.74", "Te -0.23 1.02 -1.98", "Te 1.55 -2.11 -1.77", "Mo -2.06 2.04 -0.26", "Te 3.26 0.94 1.75", "Te -3.62 0.95 1.68", "Te 1.52 3.91 1.74", "Te -1.93 3.90 1.69", "Mo 3.36 -1.06 -0.04", "Mo -3.73 -1.07 -0.07", "Mo 1.67 -4.21 0.00", "Mo -2.08 -4.22 0.01"], "next_states_found": [{"higher_by_eV": {"HSE06": 0.0}, "net_spin_μB": 0, "structure": "One V lies 0.26 Å sideways from a site of Mo, with 1 F at 2.04 Å, 5 Te at 2.69, 2.71 (×2) and 2.75 (×2) Å and 4 Mo at 3.25, 3.50 (×2) and 3.59 Å. One F lies 0.62 Å inwards and 0.34 Å sideways from a site of Te, with 1 V at 2.04 Å and 1 Mo at 2.15 Å. From it, that site's other neighbours are 1 Mo at 2.87 Å. The two sites are 2.71 Å apart. The V and the F are 2.03 Å apart. Its moments are opposed (a broken-symmetry state), so this isn't a true gap between multiplets."}, {"higher_by_eV": {"HSE06": 0.01}, "net_spin_μB": 2, "structure": "One V lies 0.08 Å sideways from a site of Mo, with 1 F at 2.09 Å, 5 Te at 2.67 (×2), 2.73 (×2) and 2.76 Å and 5 Mo at 3.48, 3.54 (×2), 3.56 and 3.64 Å. One F lies 0.74 Å inwards and 0.45 Å sideways from a site of Te, with 1 V at 2.09 Å and 1 Mo at 2.15 Å. From it, that site's other neighbours are 1 Mo at 2.87 Å. The two sites are 2.71 Å apart. The V and the F are 2.10 Å apart. Its moments are opposed (a broken-symmetry state), so this isn't a true gap between multiplets."}]}], "lowest_neutral_shapes_of_the_search": [{"method": "r²SCAN+rVV10, roughly, in the small cell", "above_the_lowest_eV": 0.0, "net_spin_μB": 0, "structure": "One V lies 0.14 Å sideways from a site of Mo, with 1 F at 2.14 Å, 5 Te at 2.69 (×3) and 2.71 (×2) Å and 6 Mo at 3.34 (×2), 3.54 (×2) and 3.67 (×2) Å. One F lies 0.76 Å inwards from a site of Te, with 1 V at 2.14 Å and 2 Mo at 2.25 Å. The two sites are 2.71 Å apart. The V and the F are 2.14 Å apart."}, {"method": "r²SCAN+rVV10, roughly, in the small cell", "above_the_lowest_eV": 0.44, "net_spin_μB": 2, "structure": "One V lies 0.33 Å sideways from a site of Mo, with 1 F at 2.09 Å, 5 Te at 2.66, 2.74 (×2) and 2.76 (×2) Å and 4 Mo at 3.20, 3.23, 3.54 and 3.58 Å. One F lies 0.71 Å inwards and 0.07 Å sideways from a site of Te, with 1 V at 2.09 Å and 2 Mo at 2.25 Å. The two sites are 2.71 Å apart. The V and the F are 2.09 Å apart."}, {"method": "r²SCAN+rVV10, roughly, in the small cell", "above_the_lowest_eV": 1.03, "net_spin_μB": 4, "structure": "One V lies 0.29 Å sideways from a site of Mo, with 1 F at 2.13 Å, 5 Te at 2.73 (×3) and 2.79 (×2) Å and 4 Mo at 3.27, 3.43, 3.45 and 3.65 Å. One F lies 0.76 Å inwards and 0.09 Å sideways from a site of Te, with 1 V at 2.13 Å and 2 Mo at 2.26 Å. The two sites are 2.71 Å apart. The V and the F are 2.13 Å apart."}, {"method": "r²SCAN+rVV10, roughly, in the small cell", "above_the_lowest_eV": 1.41, "net_spin_μB": 2, "structure": "One V lies in the sheet's middle plane, in a hollow, with 2 Mo at 2.57 and 2.59 Å and 6 Te at 2.65 (×4), 2.88 and 2.91 Å. One F lies 0.66 Å inwards and 0.46 Å sideways from a site of Te, with 2 Mo at 2.12 and 2.14 Å. A site of Mo is empty, and around it Te–Te is 3.59 (×2), 3.62 (×2), 3.66 and 3.75 Å, against 3.54 and 3.59 Å in the perfect sheet. The two sites are 2.71 Å apart. The V and the F are 4.26 Å apart."}], "run_times": ["r²SCAN+rVV10 single point in our DFT code (36 atoms): 14 s on 4 vCPUs (AMD EPYC).", "r²SCAN+rVV10 rough relaxations of the search, up to eight in turn, in our DFT code, 26 runs (36 atoms): 133 to 3,573 s each on 4 vCPUs (AMD EPYC 9755).", "relaxations with a learned potential, and not DFT (36 atoms): 5 s on one shared H100.", "r²SCAN+rVV10 single point in our DFT code, 6 runs (108 atoms): 46 to 363 s each on 16 vCPUs (AMD EPYC, AMD EPYC 9755).", "r²SCAN+rVV10 relaxation in our DFT code, 20 runs (108 atoms): 220 to 1,101 s each on 16 vCPUs (AMD EPYC 9755).", "HSE06 single point in our DFT code (108 atoms): 408 s on 16 vCPUs (AMD EPYC).", "HSE06 relaxation in our DFT code, 22 runs (108 atoms): 18 to 75 s each on one H100.", "HSE06 search for a lower electronic state in our DFT code, 6 runs (108 atoms): 120 to 209 s each on one H100.", "r²SCAN+rVV10 search for a lower electronic state in our DFT code, 6 runs (108 atoms): 1,255 to 2,469 s each on 16 vCPUs (AMD EPYC 9755).", "screened hybrid single point in our DFT code (108 atoms): 43 s on one H200.", "screened hybrid single point with a search for a lower electronic state in our DFT code, 4 runs (108 atoms): 226 to 250 s each on one H100.", "rev-vdW-DF2 single point in our DFT code (108 atoms): 52 s on 16 vCPUs (AMD EPYC).", "rev-vdW-DF2 relaxation with a search for a lower electronic state in our DFT code, 4 runs (108 atoms): 683 to 1,057 s each on 16 vCPUs (AMD EPYC 9755).", "r²SCAN+rVV10 spin–orbit single point in our DFT code (108 atoms): 17 s on one H100.", "r²SCAN+rVV10 spin–orbit single point with a search for a lower electronic state in our DFT code, 4 runs (108 atoms): 57 to 102 s each on one H100."]}